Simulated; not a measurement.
{"series": "P in place of the Si on the dangling bonds in a stack of SiO₂ on Si(001) (model 2)", "what_changes": "the site", "about": "These values are gathered from the members' own records, and the series may have further members that aren't given here. A pair of members is compared in the methods that have both. The methods disagree on it if two put it in opposite orders, each by more than any stated margin, and it's otherwise too close to tell if one is within that margin. Signs are counted likewise. A percentage is null where the mean size is within the margin. Agreement between methods doesn't show that they're right.", "quantities": [{"quantity": "the energy that passivation takes up, in eV, with atoms exchanged with their elements and the Fermi level at mid-gap in Si", "methods_and_checks": ["Plane-wave PAW DFT, with waves that fade out about a cutoff of 510 eV and end at 561, the one k-point (¼, ¼, ¼) and 0.01 eV of Gaussian smearing. The meta-GGA r²SCAN and the screened hybrid HSE06 each relaxed all the atoms, at a fixed lattice. The learned potential PET-MAD proposed the forms. Each defect is in its lowest held charge, and a group such as OH is whole unless a note says otherwise. A layer's band edges are calculated apart, in the same functional on a k-mesh, and lined up by the potential at its inner atoms. They are the bulk material's, and lack a thin layer's confinement, though a monolayer's are those of the lone sheet. A crystal's have r²SCAN's shift from spin–orbit coupling, which nothing else has, and a glass's lie in the tails of its bands. Against 10 measured activation energies of H₂'s reaction with dangling bonds and of the H's loss, with zero-point terms, HSE06 was 0.35 eV off on average (16% of their size). That missed our marks, but beat predicting no change between like cases. The others' mean misses were: HISS 0.36 eV (17%), r²SCAN 0.39 eV (18%). At the Si and Ge of a channel, its barriers counted from H₂ in the gas were on average 0.33 eV too low (21%), and its energies to free an H atom 0.48 eV too high (18%). Some of the measured barriers count from H₂ dissolved in the oxide, which could move that first error by 0.1 eV (6%) either way. Those are all in Si, SiGe, SiC or SiO₂, and no other material's, passivant's or step's energy was checked. r²SCAN's anharmonic X–H stretches were on average 2.6% from 12 measured ones, some of them on free surfaces. That failed our check, as it did no better between like cases than predicting no change. Against 10 measured levels of dangling bonds at Si and SiC under SiO₂, HSE06 was 0.58 eV off on average (28% of the gap). That failed our check, as it did no better between like cases than predicting no change. On Si its +1/0 levels were on average 0.31 eV too low (28%), and its 0/−1 levels 0.13 eV too high (12%). On SiC those of a C adatom over a second-layer C, which may not be the measured centre, were 2.01 eV too high (62%). Against 46 measured levels of main-group defects in bulk crystals, placed in the middle of such stacks' channels, HSE06 gave a value for 43, and was 0.13 eV off on average (7% of the gap). That missed our marks, but beat predicting no change between like cases. Against 24 measured levels of transition metals placed likewise, HSE06 was 0.18 eV off on average (13% of the gap). That passed our check. Against 9 measured levels in insulators, which are less surely assigned, HSE06 gave a value for 7, and was 0.54 eV off on average (8% of the insulator's calculated gap), mostly too low. That missed our marks, but beat predicting no change between like cases. Against 36 measured valence offsets at insulators, HSE06 was 0.73 eV off on average (36% of their size), mostly too low. That missed our marks, but beat predicting no change between like cases. HSE06's isotropic hyperfine couplings were a median of 22% from 9 measured ones. That missed our marks, but beat predicting no change between like cases. For SiO₂ on Si(001) (model 2), the HSE06 barrier for holes from Si into amorphous SiO₂, as a mean over its interfaces, is 0.73 eV (16%) under the median of 4 laboratories' measurements. For SiO₂ on Si(001) (model 2), the HSE06 barrier for electrons from the valence edge of Si into amorphous SiO₂, as a mean over its interfaces, is 0.51 eV (12%) under the median of 2 laboratories' measurements. "], "members": [{"member": "a dangling bond on Si, backed by three O, at H141, 2.6 Å into the amorphous SiO₂ from interface 1, Si(001) under SiO₂", "HSE06": 0.43, "HISS": 0.52, "r²SCAN": 0.66}, {"member": "a dangling bond on Si, backed by two O and one Si, at H134, 0.9 Å into the amorphous SiO₂ from interface 1, Si(001) under SiO₂", "note": "At mid-gap HSE06 has the charge +1 when bare, and 0 with the passivant. Bare: In HSE06's charge +1 every held start rebonded, so that the defect left the site at which it was made, or spread into the glass. A level to a charge that stayed includes that rearrangement, which needn't be undone when the carrier returns. Bare: In r²SCAN charge 0 lies 1.61 eV lower, by its relaxation alone, once the defect has moved to a site nearby, which isn't counted here. Bare: In r²SCAN charge −1 lies 1.92 eV lower, by its relaxation alone, once the defect has moved to a site nearby, which isn't counted here.", "HSE06": 1.93, "HISS": 2.12, "r²SCAN": 2.0}], "agreement": {"margin": 0.05, "all methods": {"on_each_member's_sign": {"agree": 2, "disagree": 0}, "on_each_pair's_order": {"agree": 1, "disagree": 0}}, "HISS against HSE06": {"on_each_member's_sign": {"agree": 2, "disagree": 0}, "on_each_pair's_order": {"agree": 1, "disagree": 0}, "mean_difference": 0.14, "mean_absolute_difference_as_percent_of_the_mean_size": 11.9, "mean_absolute_difference_in_changes_between_members_as_percent_of_their_mean_size": 6.7}, "r²SCAN against HSE06": {"on_each_member's_sign": {"agree": 2, "disagree": 0}, "on_each_pair's_order": {"agree": 1, "disagree": 0}, "mean_difference": 0.15, "mean_absolute_difference_as_percent_of_the_mean_size": 12.7, "mean_absolute_difference_in_changes_between_members_as_percent_of_their_mean_size": 10.7}}}]}